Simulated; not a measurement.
{"formula": "NbTe2", "space_group": "P-3m1", "property": "a calculation that gave no result", "of": {"calculation": "the vibrations' shifts with pressure"}, "method": {"name": "the vibrations' shifts with pressure, for the crystal as relaxed in r²SCAN+rVV10", "program": "dft"}, "notes": ["The remaining notes are on the crystal's structure and ground state.", "A real form can lie above another if it is made at high pressure or temperature. DFT can also misrank two forms, as r²SCAN puts rutile above anatase, and hcp Co above bcc."], "caution": "The crystal's structure or ground state is in some doubt; see the notes after the results.", "structure": {"cell": {"a": 3.696, "c": 6.895}, "sites": [["Nb", "1a", 0, 0, 0], ["Te", "2d", "1/3", "2/3", 0.263]], "relaxed_in": "r²SCAN+rVV10", "starting_structure": "a calculated one from the Materials Project"}, "ground_state": {"method": "r²SCAN+rVV10", "program": "dft", "energy_above_hull_meV_per_atom": 33, "magnetic_order": "antiferromagnetic", "kind_of_order_is_decided_in_this_method": false}, "notes_on_the_results": {"notes": ["No shifts with pressure are given, since the moments end in another state, even with no strain.", "The remaining notes are on the crystal's structure and ground state.", "The crystal lies 33 meV per atom above another structure of this formula, a measured one (COD 2310357) in space group C2/m.", "The magnetic order is undecided, since the lowest states are too close to rank with confidence. Only some starts reach its moments, and DFT often gives such a metal moments that the real one lacks, so this one's may not be real."]}, "run_times": {"this_calculation": ["r²SCAN+rVV10 relaxation in a fixed cell, 11 runs (6 atoms, 676 k-points, spin-polarised): from 9 s (1 step) to 16 s (3 steps) on 16 vCPUs (AMD EPYC), summing to 2.3 min."]}}